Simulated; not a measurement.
{"material": "amorphous SiO₂/largely crystalline HfO₂ with an oxide layer of 50% Gd and 50% Ti", "family": "dipole layers between amorphous silica and largely crystalline hafnia", "design": {"dopant": "Gd", "codopant": "Ti", "share": 50}, "added_cations_1e14_per_cm2": {"Gd": 3.63, "Ti": 3.63}, "method": "Learned potentials made this structure. NEP89 quenched the two films, and PET-MAD relaxed them, and then, with every mass set to 25 u, melted the middle of the stack at 5000 K, held it at 3200 K for 4.5 ps, cooled it to 1400 K in 9 ps and then to 100 K, and relaxed it. r²SCAN in VASP at 420 eV (PAW, Γ point, dipole correction) then relaxed it for up to 12 steps, towards 0.12 eV/Å. Atoms tagged 0 stayed where the potentials put them, and those tagged 2 moved as one body. A threshold shift is the vacuum step of a blank, which is the same stack with a layer of HfO₂, less this stack's. The learned potential is poor for open 4f shells, so it melted Y in place of Gd, and only the DFT relaxation tells the two apart. There Gd is trivalent, with its 4f electrons held in the core, so their levels are left out of the gap. Our DFT code has no PAW file of Eu, Gd or Yb with 4f in the core, so VASP calculated these cells. The undoped ones are our DFT code's.", "check_against_measurements": "This method missed its check: for six elements, differences between mean shifts were 0.32 V off, where 0.25 was allowed and predicting no change gives 0.44. That supports a large change's direction, and not its size. The other quantities are unchecked. Measured with Gd alone, in other stacks: about −0.35 V from a cap of unknown dose, though +0.11 V without the gate's silicon overlayer (Caraveo-Frescas et al., Applied Physics Letters, 2012). Measured with Ti alone, in other stacks: about +0.25 V for 1 nm of its oxide (Maeng et al., Applied Physics Letters 96, 082905, 2010).", "limits": "There is no silicon channel, gate metal or fixed charge, and the layer was put at the interface by hand. The potentials have no explicit long-range electrostatics. PET-MAD's energies favour large dipoles more than r²SCAN's do, so it probably exaggerates differences between layers. The slab's free faces can set its gap. The melt's height is fixed by an assumed volume for each oxide, which the added thickness mostly repeats.", "note": "This is one small glass. Its step scatters from glass to glass by 0.6 to 1.2 V, depending on the layer, so only the mean of many is a prediction. A state's shares are of its weight inside VASP's PAW spheres, and another division would give other shares.", "zero_of_the_shifts": "The blank only adds HfO₂ to HfO₂, which should shift nothing, yet its vacuum step lies 0.26 ± 0.05 V from that of the stack with no layer, for an unknown cause. So the zero of these shifts is unsure by about that much, and those from the blank were mostly more negative than the measured ones.", "threshold_shift_of_all_cells_V": {"mean": -0.309, "standard_error": 0.072, "cells": 126, "mean_from_the_stack_with_no_layer": -0.04}, "r2SCAN": {"vacuum_step_hafnia_less_silica_eV": -1.736, "slab_gap_eV": 3.442, "highest_filled_state_shares": {"Si": 0.0, "O": 0.95, "Hf": 0.05, "Ti": 0.0, "Gd": 0.0}, "lowest_empty_state_shares": {"Si": 0.0, "O": 0.09, "Hf": 0.04, "Ti": 0.86, "Gd": 0.01}, "threshold_shift_V": 0.263, "largest_force_left_eV_per_angstrom": 0.087, "dopants": {"Gd": {"effective_coordination_number": 5.25, "oxygen_bond_angstrom": 2.295, "share_of_its_oxygens_on_Si": 0.32, "share_of_its_oxygens_on_Hf": 0.74}, "Ti": {"effective_coordination_number": 4.09, "oxygen_bond_angstrom": 1.851, "share_of_its_oxygens_on_Si": 0.35, "share_of_its_oxygens_on_Hf": 0.59}}, "Si_O_Si_bridges": 41, "oxygens_on_one_Si": 14, "O_O_bonds": 0}, "structure_from_the_learned_potentials": {"cell_angstrom": [10.5, 10.5, 29.0], "elements": "Si Si O O O O O Si O O Si O O O Si O O O Si O O Si Si O O O O Si O O O O Si O Si O Si O Si O O O O O Si O Si Si Si O O Si Si O O O O O O Si O O O O O Si O Si Si O Si O O O O Hf O Hf Hf Hf O O O O O O Hf Hf Hf O O O Hf Hf Hf O O O O O Hf O O O O Hf Hf O O Hf O Hf O O O Hf Hf O O O Hf Hf O O Hf O Hf Hf O Hf O Hf O O O O O O O O O O O O O O O O O O Ti Gd O O O Ti O Gd Gd Ti Gd O O O Ti O", "tags": "0001110101000000110010010001101100011110110111111000000001011011000101102221221221121121121221121121222211112222121212121211112221221111111122221111111111111111111111", "positions_angstrom": [[7.484, 8.54, 6.215], [7.099, 0.85, 6.204], [1.597, 6.34, 5.873], [5.776, 0.618, 12.02], [8.094, 5.054, 11.854], [9.481, 7.952, 10.875], [4.735, 9.194, 8.882], [2.05, 9.476, 11.618], [6.748, 2.186, 5.337], [8.797, 10.165, 12.141], [2.865, 2.581, 6.34], [6.34, 3.605, 7.448], [8.898, 7.745, 6.262], [1.711, 3.65, 5.903], [1.023, 4.974, 6.514], [5.766, 0.5, 7.103], [1.669, 8.061, 12.479], [10.069, 2.408, 11.584], [5.43, 6.338, 5.979], [4.28, 2.982, 5.7], [6.786, 2.725, 10.951], [6.027, 9.98, 8.354], [9.657, 0.68, 8.034], [2.776, 1.29, 15.439], [5.428, 6.012, 7.594], [2.886, 7.628, 7.83], [1.308, 4.886, 8.116], [3.93, 4.67, 11.834], [1.441, 6.563, 10.191], [9.919, 5.189, 6.323], [6.595, 0.387, 9.578], [9.544, 7.653, 13.713], [6.574, 5.019, 8.231], [10.076, 2.051, 8.828], [5.82, 3.424, 5.907], [1.721, 2.521, 10.17], [5.88, 1.409, 10.604], [10.407, 3.328, 14.478], [1.788, 6.586, 11.744], [6.456, 7.503, 5.549], [4.377, 1.711, 10.049], [10.246, 4.496, 9.948], [7.07, 8.876, 7.763], [0.759, 5.592, 12.486], [6.793, 4.343, 11.241], [6.453, 4.976, 9.795], [9.439, 10.232, 16.675], [5.951, 1.103, 13.525], [9.612, 9.594, 10.833], [3.097, 2.569, 7.94], [2.08, 8.963, 5.744], [1.762, 10.338, 6.574], [2.645, 7.499, 6.225], [8.332, 1.097, 7.224], [2.472, 10.2, 8.018], [7.482, 9.965, 5.404], [10.321, 6.966, 8.273], [2.696, 8.857, 10.281], [4.007, 6.961, 5.536], [0.498, 5.746, 9.199], [3.06, 10.369, 12.481], [2.395, 1.121, 5.819], [9.402, 10.106, 9.274], [3.652, 4.119, 10.328], [0.201, 0.15, 6.904], [9.241, 6.435, 7.152], [7.943, 5.784, 7.843], [0.108, 2.864, 10.152], [3.154, 8.936, 8.752], [0.641, 10.138, 11.213], [3.191, 2.73, 9.564], [5.884, 4.93, 5.251], [5.496, 4.075, 21.732], [5.498, 7.576, 21.726], [8.023, 0.582, 21.927], [0.733, 8.19, 14.64], [8.02, 7.58, 21.924], [4.239, 0.575, 23.31], [5.65, 0.686, 19.633], [9.489, 4.078, 23.322], [2.769, 7.572, 21.917], [5.555, 2.632, 13.843], [4.138, 1.996, 19.269], [0.249, 0.588, 21.728], [1.523, 9.292, 20.095], [1.471, 5.829, 20.067], [4.241, 4.074, 23.315], [7.442, 4.124, 18.76], [3.85, 9.143, 17.362], [5.529, 2.328, 23.69], [4.116, 6.19, 19.846], [0.245, 4.076, 21.739], [9.489, 7.579, 23.311], [5.776, 7.506, 19.604], [0.746, 4.036, 19.323], [3.09, 2.321, 23.744], [1.471, 6.271, 15.02], [9.797, 1.012, 15.739], [0.281, 9.33, 23.673], [4.945, 5.211, 15.529], [1.658, 9.326, 22.206], [0.247, 7.574, 21.728], [2.773, 0.579, 21.919], [3.09, 9.324, 23.731], [1.44, 2.289, 20.175], [0.933, 0.542, 19.245], [4.358, 4.077, 19.77], [6.947, 5.828, 20.014], [8.34, 5.834, 23.743], [9.493, 0.58, 23.313], [5.5, 0.586, 21.73], [1.654, 2.326, 22.218], [10.162, 8.869, 16.14], [5.529, 9.327, 23.677], [0.994, 2.209, 17.776], [6.905, 5.828, 22.215], [3.001, 2.125, 17.354], [8.021, 4.079, 21.936], [7.704, 5.325, 17.167], [3.091, 5.828, 23.741], [2.497, 7.552, 19.725], [6.908, 9.33, 22.214], [6.732, 2.32, 19.989], [5.418, 7.522, 17.556], [6.543, 1.134, 16.241], [7.599, 2.5, 17.157], [4.238, 7.573, 23.305], [1.653, 5.823, 22.218], [8.342, 9.329, 23.742], [1.38, 4.492, 14.037], [0.28, 5.83, 23.689], [6.905, 2.33, 22.22], [6.908, 7.321, 15.234], [2.471, 7.655, 17.756], [4.133, 8.856, 19.424], [1.022, 10.112, 14.043], [7.821, 10.019, 16.422], [9.827, 0.02, 18.232], [6.642, 9.34, 20.049], [2.798, 4.009, 18.479], [8.342, 2.328, 23.749], [5.529, 5.827, 23.682], [0.281, 2.325, 23.692], [2.77, 4.075, 21.933], [2.969, 8.921, 15.474], [4.86, 2.502, 16.369], [9.343, 3.586, 19.015], [7.248, 7.667, 12.452], [5.499, 4.712, 12.157], [5.485, 4.353, 18.301], [4.398, 3.598, 14.938], [9.881, 1.24, 13.35], [5.395, 0.119, 17.626], [7.471, 0.954, 14.17], [2.629, 3.8, 15.672], [8.699, 6.837, 12.147], [2.565, 0.158, 17.975], [9.792, 3.065, 16.639], [7.726, 8.965, 14.102], [2.91, 10.416, 14.381], [2.433, 5.618, 16.922], [5.174, 0.116, 14.588], [0.538, 4.852, 17.456], [3.332, 6.168, 11.946], [6.303, 6.238, 16.401], [3.201, 3.902, 13.131]]}, "structure_after_r2SCAN": {"cell_angstrom": [10.5, 10.5, 29.0], "elements": "Si Si O O O O O Si O O Si O O O Si O O O Si O O Si Si O O O O Si O O O O Si O Si O Si O Si O O O O O Si O Si Si Si O O Si Si O O O O O O Si O O O O O Si O Si Si O Si O O O O Hf O Hf Hf Hf O O O O O O Hf Hf Hf O O O Hf Hf Hf O O O O O Hf O O O O Hf Hf O O Hf O Hf O O O Hf Hf O O O Hf Hf O O Hf O Hf Hf O Hf O Hf O O O O O O O O O O O O O O O O O O Ti Gd O O O Ti O Gd Gd Ti Gd O O O Ti O", "tags": "0001110101000000110010010001101100011110110111111000000001011011000101102221221221121121121221121121222211112222121212121211112221221111111122221111111111111111111111", "positions_angstrom": [[7.484, 8.54, 6.215], [7.099, 0.85, 6.204], [1.597, 6.34, 5.873], [5.518, 0.439, 11.945], [7.99, 4.907, 11.896], [9.328, 7.865, 10.741], [4.735, 9.194, 8.882], [1.879, 9.424, 11.554], [6.748, 2.186, 5.337], [8.59, 10.078, 12.004], [2.865, 2.581, 6.34], [6.34, 3.605, 7.448], [8.898, 7.745, 6.262], [1.711, 3.65, 5.903], [1.023, 4.974, 6.514], [5.766, 0.5, 7.103], [1.549, 8.015, 12.451], [10.051, 2.408, 11.578], [5.43, 6.338, 5.979], [4.28, 2.982, 5.7], [6.681, 2.613, 11.048], [6.027, 9.98, 8.354], [9.657, 0.68, 8.034], [2.268, 1.126, 15.379], [5.428, 6.012, 7.594], [2.886, 7.628, 7.83], [1.308, 4.886, 8.116], [3.806, 4.62, 11.844], [1.442, 6.555, 10.17], [9.919, 5.189, 6.323], [6.581, 0.379, 9.583], [9.364, 7.453, 13.549], [6.574, 5.019, 8.231], [10.076, 2.051, 8.828], [5.82, 3.424, 5.907], [1.689, 2.516, 10.168], [5.78, 1.328, 10.608], [10.044, 3.257, 14.368], [1.724, 6.54, 11.731], [6.456, 7.503, 5.549], [4.314, 1.695, 10.027], [10.213, 4.497, 9.926], [7.07, 8.876, 7.763], [0.658, 5.524, 12.38], [6.678, 4.238, 11.261], [6.435, 4.879, 9.797], [8.94, 10.095, 16.556], [5.532, 0.878, 13.467], [9.444, 9.502, 10.729], [3.097, 2.569, 7.94], [2.08, 8.963, 5.744], [1.762, 10.338, 6.574], [2.645, 7.499, 6.225], [8.332, 1.097, 7.224], [2.472, 10.2, 8.018], [7.482, 9.965, 5.404], [10.321, 6.966, 8.273], [2.661, 8.859, 10.276], [4.007, 6.961, 5.536], [0.486, 5.742, 9.188], [2.764, 10.425, 12.438], [2.395, 1.121, 5.819], [9.313, 10.071, 9.197], [3.585, 4.126, 10.31], [0.201, 0.15, 6.904], [9.241, 6.435, 7.152], [7.943, 5.784, 7.843], [0.087, 2.87, 10.145], [3.154, 8.936, 8.752], [0.465, 10.031, 11.128], [3.151, 2.731, 9.55], [5.884, 4.93, 5.251], [4.866, 3.852, 21.595], [4.869, 7.352, 21.588], [7.394, 0.358, 21.789], [0.459, 8.06, 14.583], [7.391, 7.357, 21.786], [3.61, 0.352, 23.172], [5.069, 0.463, 19.519], [8.86, 3.854, 23.184], [2.14, 7.349, 21.779], [5.173, 2.418, 13.816], [3.584, 1.787, 19.184], [-0.381, 0.365, 21.591], [0.952, 9.088, 19.981], [0.894, 5.622, 19.946], [3.611, 3.85, 23.178], [6.886, 3.869, 18.629], [3.302, 8.956, 17.287], [4.9, 2.104, 23.552], [3.505, 5.976, 19.636], [-0.384, 3.852, 21.601], [8.86, 7.355, 23.173], [5.177, 7.277, 19.487], [0.215, 3.846, 19.163], [2.46, 2.098, 23.607], [1.135, 6.113, 14.948], [9.31, 0.879, 15.633], [-0.348, 9.107, 23.535], [4.485, 5.062, 15.468], [1.028, 9.103, 22.068], [-0.382, 7.351, 21.59], [2.144, 0.355, 21.782], [2.461, 9.1, 23.593], [0.858, 2.092, 20.054], [0.423, 0.348, 19.138], [3.808, 3.865, 19.669], [6.31, 5.603, 19.902], [7.71, 5.61, 23.606], [8.863, 0.356, 23.176], [4.871, 0.362, 21.593], [1.024, 2.102, 22.081], [9.576, 8.752, 15.842], [4.9, 9.103, 23.54], [0.466, 2.036, 17.659], [6.276, 5.605, 22.078], [2.472, 1.935, 17.271], [7.392, 3.855, 21.798], [7.186, 5.107, 17.069], [2.462, 5.605, 23.604], [1.889, 7.351, 19.595], [6.279, 9.107, 22.076], [6.166, 2.083, 19.873], [4.846, 7.311, 17.433], [6.031, 0.927, 16.16], [7.048, 2.328, 17.066], [3.609, 7.35, 23.168], [1.024, 5.599, 22.08], [7.713, 9.106, 23.604], [1.055, 4.367, 13.931], [-0.35, 5.607, 23.552], [6.276, 2.106, 22.083], [6.53, 7.161, 15.134], [1.853, 7.521, 17.636], [3.542, 8.624, 19.312], [0.668, 9.957, 13.942], [7.317, 9.882, 16.443], [9.382, -0.227, 18.102], [6.022, 9.11, 19.936], [2.265, 3.769, 18.386], [7.712, 2.105, 23.612], [4.9, 5.604, 23.544], [-0.348, 2.102, 23.555], [2.14, 3.851, 21.795], [2.496, 8.731, 15.382], [4.35, 2.292, 16.32], [8.808, 3.442, 18.855], [7.063, 7.543, 12.322], [5.376, 4.601, 12.177], [4.931, 4.105, 18.2], [3.997, 3.413, 14.877], [9.639, 1.126, 13.257], [4.837, -0.095, 17.522], [7.004, 0.674, 14.169], [2.211, 3.613, 15.547], [8.538, 6.725, 11.995], [2.044, -0.024, 17.889], [9.275, 2.992, 16.478], [7.545, 8.753, 14.065], [2.556, 10.287, 14.307], [2.124, 5.44, 16.864], [4.646, -0.043, 14.512], [0.112, 4.687, 17.319], [3.262, 6.139, 11.992], [5.847, 6.094, 16.295], [2.958, 3.835, 13.061]]}, "run_times": ["melt and quench of 2 cells with the learned potential PET-MAD, 64 runs (166 atoms): 3,699 to 5,642 s each on 4 vCPUs (AMD EPYC).", "r²SCAN relaxation in VASP, 128 runs (166 atoms): 1,316 to 18,866 s each on 16 vCPUs (AMD EPYC, Intel Xeon).", "HSE06 single point in VASP, 4 runs (166 atoms): 1,279 to 2,992 s each on 16 vCPUs (AMD EPYC, Intel Xeon)."]}